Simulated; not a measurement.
{"formula": "ZrPdPt4", "space_group": "Cmcm", "property": "electric field gradients and quadrupole couplings", "method": {"name": "r²SCAN", "program": "our DFT code", "known_error": "These runs use's own PAW data, which differ from the ground state's."}, "notes": ["The gradients are for atoms at rest. Vzz is the tensor's principal value of largest size. A coupling is the size of eQVzz/h, for the isotope's tabulated quadrupole moment Q (Stone, IAEA, INDC(NDS)-0833, 2021). A site's number counts its element's sites in the structure's order.", "Spin–orbit coupling is left out, which can move the gradients at and beside Pt. In our tests it moved some heavy elements' by next to nothing, and Bi's in Bi₂Se₃ by over half."], "caution": "Some of these results are doubtful; see the notes after them.", "values": {"sites": {"Zr": {"Vzz_1e21_V_per_m2": 2.23, "asymmetry": 0.07, "isotope": "91Zr", "quadrupole_coupling_size_MHz": 9.5, "highest_NQR_line_MHz": 2.85}, "Pd": {"Vzz_1e21_V_per_m2": -5.14, "asymmetry": 0.05, "isotope": "105Pd", "quadrupole_coupling_size_MHz": 82.0, "highest_NQR_line_MHz": 24.6}, "Pt1": {"Vzz_1e21_V_per_m2": 14.8, "asymmetry": 0.22, "Vzz_axis": "towards a neighbouring Zr"}, "Pt2": {"Vzz_1e21_V_per_m2": -4.74, "asymmetry": 0.08, "Vzz_axis": "along c"}, "Pt3": {"Vzz_1e21_V_per_m2": 6.14, "asymmetry": 0.66, "Vzz_axis": "at 84° to its shortest bond (to Pt)"}}}, "structure": {"cell": {"a": 3.949, "b": 11.972, "c": 8.076}, "sites": [["Zr", "4c", 0, 0.1656, 0.25], ["Pd", "4c", 0, 0.8292, 0.25], ["Pt", "4a", 0, 0, 0], ["Pt", "4c", 0, 0.4974, 0.25], ["Pt", "8f", 0, 0.3348, 0.5003]], "relaxed_in": "r²SCAN", "starting_structure": "a calculated one from the Alexandria database"}, "ground_state": {"method": "r²SCAN", "program": "our DFT code", "energy_above_hull_meV_per_atom": 11, "magnetic_order": "none"}, "notes_on_the_results": {"notes": ["By Löwdin's projections in our DFT code, Pt1's d orbitals hold 8.96 electrons, and dxy + dx²−y² − (dxz + dyz)/2 − dz² is +0.04, with z along the axis of Vzz; Pt2's d orbitals hold 9.00 electrons, and dxy + dx²−y² − (dxz + dyz)/2 − dz² is +0.07, with z along the axis of Vzz; Pt3's d orbitals hold 8.99 electrons, and dxy + dx²−y² − (dxz + dyz)/2 − dz² is −0.04, with z along the axis of Vzz. These counts move charge from anions to cations, so they compare only between sites with like neighbours, and to about 0.03 electron. A positive imbalance makes Vzz more positive, but uneven p orbitals, which aren't counted, often outweigh it.", "The gradient at Pd, Pt1, Pt2 and Pt3 is what is left of large parts that cancel. In our repeats of gradients over 0.3 × 10²¹ V/m² that passed our other checks, our DFT code's and VASP's sizes differed by over a quarter at 3 of 36 sites of Pd.", "At Zr and Pd, a coarser mesh of k-points may change the gradient by up to a quarter, or by 0.04 × 10²¹ V/m² where it is small.", "We haven't compared a gradient at Pt1, Pt2 and Pt3 with measurement, so the known error doesn't cover it."]}, "run_times": {"this_property": ["Our DFT code, r²SCAN single point with electric field gradients (12 atoms, 960 k-points): 93 s on 4 vCPUs (Intel Xeon).", "Our DFT code, r²SCAN single point with electric field gradients on a coarser k-mesh as a check (12 atoms, 432 k-points): 36 s on 4 vCPUs (Intel Xeon).", "Our DFT code, r²SCAN single point (12 atoms, 432 k-points): 70 s on 4 vCPUs (Intel Xeon).", "Together these used 13 vCPU-minutes."]}}